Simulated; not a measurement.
{"formula": "BaAgInP2", "space_group": "C2/m", "property": "refractive index and optical absorption", "method": {"name": "r²SCAN+rVV10 by independent particles, moved to HSE06's gap, without excitons, local fields, phonons or spin–orbit coupling", "program": "dft", "known_error": "In our tests on 54 crystals with direct gaps over 1.2 eV, it missed the refractive index measured below the gap by 3% on average, while Abbe numbers were about a quarter too high, and absorption near the edge was often only half the measured."}, "notes": ["The onsets share the error of HSE06's gap. In our tests on 80 compounds of Cu or Ag, HSE06 missed the measured gap by 0.35 eV on average, and was usually too narrow."], "caution": "Some of these results are doubtful; see the notes after them.", "structure": {"cell": {"a": 13.183, "b": 4.313, "c": 9.307, "beta": 98.81}, "sites": [["Ba", "4i", 0.1623, 0, 0.1828], ["Ag", "4i", 0.163, 0, 0.5649], ["In", "4i", 0.4433, 0, 0.3094], ["P", "4i", 0.1253, 0, 0.8356], ["P", "4i", 0.3697, 0, 0.5804]], "relaxed_in": "r²SCAN+rVV10", "starting_structure": "a calculated one from the Alexandria database"}, "values": {"refractive_index_at_long_wavelengths": 3.27, "electronic_permittivity": 10.7, "refractive_index_at_589_nm": 3.76, "refractive_index_at_589_nm_by_polarisation": {"along b": 3.67, "at 22° from a": 3.75, "at 13° from c": 3.87}, "birefringence_at_long_wavelengths": 0.125, "birefringence_at_589_nm": 0.192, "abbe_number": null, "onset_of_direct_absorption_at_1_per_μm_eV": 0.93, "onset_above_band_gap_eV": 0.28, "onset_of_direct_absorption_at_10_per_μm_eV": 2.11, "direct_absorption_at_589_nm_per_μm": 9.9, "efficiency_of_an_ideal_solar_cell_0.5_μm_thick_by_direct_absorption_percent": 17.0}, "ground_state": {"method": "r²SCAN+rVV10", "program": "dft", "energy_above_hull_meV_per_atom": 99, "magnetic_order": "none"}, "notes_on_the_results": {"notes": ["Every transition is moved up by 0.35 eV, which makes the least direct gap 0.83 eV, as in HSE06. The band gap in HSE06 is 0.65 eV, and without phonons nothing is absorbed between the two.", "The transition across r²SCAN+rVV10's least direct gap, at Γ, is weak: its Kane energy 2|p|²/m is 0.93 eV, as a mean over polarisations. The first transition at that point whose mean Kane energy is 1 eV or more lies 0.18 eV higher.", "Some polarisation reaches 1 per μm at 0.85 eV, and at 1.52 eV all of them do, a spread of 0.68 eV. The first polarisation lies along b and the last at 33° from c, 90° apart.", "Up to 8 eV, the mean ε₂, smoothed by 0.1 eV, has peaks of 1.8 at 1.2 eV and 15 at 3.5 eV.", "Light of 589 nm lies above the direct gap, so the index there is the real part of a complex one, which we haven't tested and which can change fast with the wavelength. The mean index rises by 0.1743 from 656 to 486 nm, for an Abbe number of 15.9, which doesn't count, since the crystal absorbs at or near those wavelengths.", "Sunlight (AM1.5G) offers 61.1 mA/cm² above the band gap of 0.65 eV, of which a film 500 nm thick on a mirror, with no reflection at its front, absorbs 49.0 by direct transitions. With only the radiative loss of a perfect absorber with that gap, a film's efficiency would be 17.0%.", "The remaining notes are on the crystal's structure and ground state.", "In r²SCAN+rVV10, a gap as narrow as this crystal's is often half the real one, or less."]}, "run_times": {"this_property": ["HSE06 single point with band energies (10 atoms, 60 k-points, bands at 7 k-points): 22 s on 16 vCPUs (AMD EPYC).", "r²SCAN+rVV10 single point with independent-particle optics (10 atoms, 120 k-points, 60-point k-mesh for the optics, 110 bands, k·p interpolation between the k-points): 65 s on 4 vCPUs (AMD EPYC).", "r²SCAN+rVV10 single point with independent-particle optics (10 atoms, 120 k-points, 1 k-point for the optics, 24 empty bands): 37 s on 4 vCPUs (AMD EPYC).", "Together these used 13 vCPU-minutes."]}}